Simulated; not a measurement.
{"formula": "NbPt5Cu", "space_group": "P4/mmm", "property": "orbital make-up of the electronic states", "method": {"name": "r²SCAN, with Löwdin's projections of the states", "program": "our DFT code", "known_error": "In our tests on 61 crystals, our DFT code and VASP agreed within 0.05 eV on a centre and 1 point on a share nine times in ten, but another choice of orbitals often changes a share by 10 to 60% of itself, and typically moves a centre by 0.1 eV, or by 0.3 for an early metal's d and 0.7 for a metal's p."}, "notes": ["Our DFT code projects the states on free atoms' orbitals, made orthogonal by Löwdin's method, and our own script averages over energy, so counts and shares are approximate.", "A shell's centre is the mean energy of the middle 80% of its filled states, over all its element's atoms, and its marks are the means around their 10% and 90% points. Its count includes its share of the bonds, so a formally empty shell has one too.", "Energies are from the Fermi level, and states are counted down to −12 eV, or −17 for Nb 4d. A shell may have gaps between its marks, so its centre is a mean and needn't be a level. Weight in a distant band can pull a mark far out, and the centre too.", "Densities of states are of both spins, and are converged to about 5%, except beside narrow peaks and in dips. Those at the Fermi level are averaged over about 0.1 eV, so beside a steep edge they take in its tail.", "The rest of the states lies in shells that aren't named, such as most elements' outer s, or in no orbital, as between the atoms. Most metals' empty p shells aren't projected on, so their neighbours' counts and shares take in part of that weight.", "These states are calculated without spin–orbit coupling, which would split Pt 5d."], "structure": {"cell": {"a": 3.97, "c": 6.964}, "sites": [["Nb", "1a", 0, 0, 0], ["Pt", "1c", 0.5, 0.5, 0], ["Pt", "4i", 0, 0.5, 0.2746], ["Cu", "1d", 0.5, 0.5, 0.5]], "relaxed_in": "r²SCAN", "starting_structure": "a calculated one from the Alexandria database"}, "values": {"filled_shells": {"Nb 4d": {"electrons_per_atom": 4.1, "centre_eV": -3.71, "lower_mark_eV": -6.3, "upper_mark_eV": -0.7}, "Pt 5d": {"electrons_per_atom": 8.9, "centre_eV": -3.46, "lower_mark_eV": -5.9, "upper_mark_eV": -1.0}, "Cu 3d": {"electrons_per_atom": 9.6, "centre_eV": -2.65, "lower_mark_eV": -4.4, "upper_mark_eV": -1.1}}, "states_at_the_fermi_level_per_eV_per_atom": 0.88, "mean_states_per_eV_per_atom_in_ranges_from_the_fermi_level": {"−1.5 to 0 eV": 0.98, "−0.3 to 0 eV": 0.89, "0 to 0.3 eV": 0.58, "0 to 1.5 eV": 0.4}, "shares_at_the_fermi_level_percent": {"Pt 5d": 77, "Cu 3d": 10, "Nb 4d": 5, "the rest": 8}, "states_at_the_fermi_level_per_eV_per_atom_of_its_element": {"Nb 4d": 0.32, "Pt 5d": 0.95, "Cu 3d": 0.64}}, "ground_state": {"method": "r²SCAN", "program": "our DFT code", "energy_above_hull_meV_per_atom": 77, "magnetic_order": "none"}, "notes_on_the_results": {"notes": ["Within 1.5 eV of the Fermi level the density of states, per eV and atom and averaged over about 0.1 eV, is highest (1.50) at the lower end of that range. Within 1.5 eV of the Fermi level it is lowest (0.16) at +0.55 eV."]}, "run_times": {"this_property": ["Our DFT code, r²SCAN single point with density of states (7 atoms, 405 k-points, 2,890-point k-mesh for the density of states): 73 s on 4 vCPUs (Intel Xeon)."]}}